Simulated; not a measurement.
{"formula": "Sr2YbSbO6", "space_group": "P2_1/c", "property": "lattice thermal conductivity", "of": {"temperature_K": 300}, "method": {"name": "the phonons' Boltzmann equation with three-phonon, four-phonon and isotope scattering but none by spins, and wave-like tunnelling between branches, on forces from r²SCAN", "program": "The DFT code, phono3py 4.13 and FourPhonon 1.3, with our own scripts for the force constants", "known_error": "In our test of r²SCAN near 300 K on 44 crystals that are bonded in three dimensions, it lay typically 13% above single crystals' measured values and 50% above polycrystals', and one in ten was off by a factor of 2. None of those was a metal or a magnet, or held hydrogen."}, "notes": ["The crystal is taken as perfectly ordered, and any mixing of its elements on one kind of site, as in a solid solution, would usually lower the conductivity, and greatly if their masses differ widely.", "The conductivity is a mean over directions, for the perfect lattice as it is at 0 K, whether or not that survives to this temperature.", "The force constants were fitted to the forces in 70 randomly displaced supercells, with Born charges found by perturbation theory with PBEsol+U, on the crystal as relaxed in that, with a U of 5.4 eV on Yb.", "The forces are those of the ferromagnetic state that was calculated, at 0 K. Heat that the spins carry is left out, and so is their scattering of phonons. That scattering would lower the lattice's part, above all where the spins are disordered. In our test at 300 K, MnF₂, MnO and MnTe, and NiO and Fe₂O₃ with a U, came out at 0.7 to 1.4 times their measured conductivities, but Cr₂O₃ at 3.4 times.", "The strongest bonds set the cubic forces' share, which says little of a loosely held atom.", "The carriers' medians are weighted by the heat that each mode carries, and that of the free path needn't be the product of the other two. These medians follow whichever modes still carry the heat, so more scattering can raise them.", "Branches are counted from the lowest at each wavevector.", "The phonons' mesh has 405 wavevectors, and a listed mode's share of the heat is that of all its equivalent wavevectors together. The modes nearest Γ also stand for the longer waves that the mesh misses, so their shares, and those of the lowest frequencies, depend on the mesh.", "Tunnelling between branches is in the conductivity, and is left out of the shares of the heat and of the medians.", "The heat capacity and the diffusivity too are the vibrations' alone.", "Wavevectors q are in the reciprocal axes of the conventional cell.", "The values leave out spin–orbit coupling.", "The remaining notes are on the crystal's structure and ground state.", "r²SCAN binds trivalent Yb too weakly, by about 0.6 eV for each Yb atom beyond its usual error, and divalent YbCl₂ by 0.4, in our tests against measurement. It also puts Yb's filled 4f levels too high, which narrows the gap of a compound of divalent Yb or closes it.", "Beside the open 4f shell of trivalent Ce, Eu or Yb, the gap in r²SCAN usually opens at the 4f levels, and was 4 to 8 times too narrow in our tests on five oxides.", "With spin–orbit coupling a gap in r²SCAN is usually too narrow, so it needn't be nearer the real one than the gap without.", "r²SCAN can choose the wrong magnetic order, or give one to a crystal that really has none."], "caution": "Some of these results are doubtful; see the notes after them.", "values": {"conductivity_W_per_m_K": 3.6, "conductivity_by_axis_W_per_m_K": {"a": 3.6, "b": 3.4, "c": 3.5}, "principal_conductivities_W_per_m_K": [3.4, 3.5, 3.8], "isotopically_pure_conductivity_W_per_m_K": 3.6, "conductivity_in_100_nm_grains_W_per_m_K": 2.6, "conductivity_by_axis_within_one_100_nm_grain_W_per_m_K": {"a": 2.6, "b": 2.5, "c": 2.5}, "frequency_below_which_heat_is_carried_in_100_nm_grains_cm-1": {"50%": 71, "90%": 189}, "percent_of_heat_by_the_lowest_three_branches_in_100_nm_grains": 57, "lattice_thermal_diffusivity_mm2_per_s": 1.5, "isochoric_heat_capacity_MJ_per_m3_K": 2.44, "heat_carriers": {"median_free_path_nm": 30, "median_speed_km_per_s": 2.9, "median_lifetime_ps": 10, "percent_of_heat_capacity_that_carries_half_the_heat": 0.49}, "frequency_below_which_heat_is_carried_cm-1": {"50%": 58, "90%": 159}, "percent_of_heat_by_frequency_cm-1": {"0 to 25": 5, "25 to 50": 39, "50 to 75": 21, "75 to 100": 8, "100 to 125": 4, "125 to 150": 9, "150 to 175": 4, "175 to 200": 2, "200 to 225": 1, "225 to 250": 0, "over 250": 5}, "percent_of_heat_by_branch": {"1": 23, "2": 20, "3": 26, "4": 1, "5": 3, "6": 0, "7 to 60": 26}, "modes_that_carry_the_most_heat": [{"branch": 3, "at": "q = (1/9, 0, 0)", "equivalent_wavevectors": 2, "frequency_cm-1": 46, "speed_km_per_s": 5.7, "lifetime_ps": 28, "percent_of_heat": 4.2}, {"branch": 3, "at": "q = (1/9, 0, −1/5)", "equivalent_wavevectors": 2, "frequency_cm-1": 44, "speed_km_per_s": 5.8, "lifetime_ps": 24, "percent_of_heat": 3.6}, {"branch": 3, "at": "q = (0, 1/9, 0)", "equivalent_wavevectors": 2, "frequency_cm-1": 36, "speed_km_per_s": 5.5, "lifetime_ps": 29, "percent_of_heat": 3.4}, {"branch": 3, "at": "q = (1/9, 1/9, −1/5)", "equivalent_wavevectors": 4, "frequency_cm-1": 58, "speed_km_per_s": 5.6, "lifetime_ps": 13, "percent_of_heat": 3.0}, {"branch": 3, "at": "q = (0, 1/9, 1/5)", "equivalent_wavevectors": 4, "frequency_cm-1": 61, "speed_km_per_s": 5.6, "lifetime_ps": 13, "percent_of_heat": 2.9}, {"branch": 3, "at": "q = (1/9, 1/9, 0)", "equivalent_wavevectors": 4, "frequency_cm-1": 61, "speed_km_per_s": 5.7, "lifetime_ps": 12, "percent_of_heat": 2.7}, {"branch": 3, "at": "q = (0, 0, 1/5)", "equivalent_wavevectors": 2, "frequency_cm-1": 50, "speed_km_per_s": 5.9, "lifetime_ps": 17, "percent_of_heat": 2.6}, {"branch": 1, "at": "q = (0, 1/9, 0)", "equivalent_wavevectors": 2, "frequency_cm-1": 21, "speed_km_per_s": 3.3, "lifetime_ps": 48, "percent_of_heat": 2.0}], "heat_capacity_weighted_anharmonic_linewidth_percent_of_frequency": 2.5, "cubic_forces_at_classical_thermal_displacements_percent_of_harmonic": 14, "four_phonon_percent_of_heat_carrying_phonons_scattering": 9, "tunnelling_percent_of_conductivity": 11}, "structure": {"cell": {"a": 5.793, "b": 5.814, "c": 10.016, "beta": 125.12}, "sites": [["Sr", "4e", 0.2572, 0.0294, 0.7505], ["Yb", "2a", 0, 0, 0], ["Sb", "2d", 0.5, 0, 0.5], ["O", "4e", 0.1911, 0.0179, 0.2631], ["O", "4e", 0.2668, 0.7055, 0.0365], ["O", "4e", 0.3372, 0.2285, 0.0396]], "relaxed_in": "r²SCAN", "starting_structure": "a calculated one from the Materials Project"}, "ground_state": {"method": "r²SCAN", "program": "dft", "energy_above_hull_meV_per_atom": 0, "magnetic_order": "ferromagnetic", "kind_of_order_is_decided_in_this_method": false}, "notes_on_the_results": {"notes": ["The direction of the lowest principal value lies along b.", "The conductivity would be 9% higher without four-phonon scattering, and unchanged in the relaxation-time approximation.", "Our own correction for the longest sound waves, which phono3py's mesh samples poorly, gives 16% of the conductivity.", "The grains' walls are taken to scatter every phonon. The conductivity in grains includes 0.38 W/(m K) of tunnelling, which was calculated again with the walls' scattering added to the modes' widths. The values by axis within one grain include tunnelling.", "Tunnelling isn't calculated again for the mean values without four-phonon scattering and with one isotope of each element, but is held at 0.38 W/(m K).", "By the fitted force constants, the lowest optical mode at Γ is 89 cm⁻¹, with 45% of its kinetic energy on Sr, 33% on Yb, 11% on O and 11% on Sb; and the lowest mode of the waves that double the cell, at q = (0, 0, 1/2), is 60 cm⁻¹, with 36% of its kinetic energy on Sr, 33% on Yb, 16% on Sb and 15% on O. A mode can be low because its atoms are heavy, so these shares needn't show which atom is held most loosely.", "The fitted force constants give no imaginary phonon.", "Its stability wasn't tested further by a spectrum from frozen waves.", "The remaining notes are on the crystal's structure and ground state.", "Learned potentials relaxed some other structures of this formula and put them higher, and DFT didn't calculate them, so one may still be lower.", "The magnetic order is undecided, since the lowest states are too close to rank with confidence."]}, "run_times": {"this_property": ["Drawing of randomly displaced supercells: 2 s on 4 vCPUs (AMD EPYC).", "r²SCAN single point, 74 runs (spin-polarised): from 34 s (60 atoms, 2×2×2 k-mesh) to 3.1 min (100 atoms, 12 k-points) on 16 vCPUs (AMD EPYC), summing to 1.9 h.", "PBEsol+U single point, 4 runs (20 atoms, spin-polarised): from 21 s (24 k-points, light settings) to 1.9 min (36 k-points) on 4 vCPUs (AMD EPYC), summing to 3.1 min.", "PBEsol+U single point, 2 runs (20 atoms, spin-polarised): 45 s (150 k-points) and 50 s (36 k-points) on 16 vCPUs (AMD EPYC).", "PBEsol+U search for the lowest filling of the orbitals, 2 runs (20 atoms, 8 k-points, spin-polarised, light settings): 14 s to 3.2 min each on 4 vCPUs (AMD EPYC).", "PBEsol+U relaxation (20 atoms, 36 k-points, spin-polarised, 6 steps): 76 s on 16 vCPUs (AMD EPYC).", "PBEsol+U single point with band energies, 2 runs (20 atoms, 150 k-points, spin-polarised): 38 s (bands at 36 k-points) and 47 s (bands at 97 k-points) on 16 vCPUs (AMD EPYC).", "PBEsol+U DFPT permittivity and Born charges with their ground state (20 atoms, 60 k-points, 144-point k-mesh for the field's response in a reduced basis, spin-polarised): 6.1 min on 16 vCPUs (AMD EPYC).", "phono3py and FourPhonon, phonon Boltzmann transport with three-phonon scattering and randomly sampled four-phonon processes, after a fit of force constants to given forces (20 atoms, 405 three-phonon q-points): 6.8 min on 16 vCPUs (AMD EPYC).", "Together these used 35 vCPU-hours."]}}